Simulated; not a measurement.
{"formula": "Pt3Ag7", "space_group": "C2/m", "property": "Bader charges", "method": {"name": "r²SCAN, with Bader's analysis of the density", "program": "our DFT code", "known_error": "In our tests on over 100 crystals, our DFT code's and VASP's mean charges of an element differed by 0.01 e in the median, and by about 0.3 e at most, in perchlorates, where our DFT code's match a calculation with all the electrons."}, "notes": ["Sites are numbered by element in the order of the structure's list, and are given only where an element's atoms differ by 0.05 e or more.", "A Bader charge is not an oxidation state: in a salt it's usually smaller, and in an alloy it also counts how the atoms share the space.", "Our own script averages the atoms' charges, and gives any maximum of the density on a bond between two like atoms of a non-metal or metalloid to those atoms.", "Electrons between the atoms, as in an electride, count as an atom's unless the density has a maximum there.", "The values leave out spin–orbit coupling."], "values": {"mean_charges_e": {"Pt": -0.4, "Ag": 0.17}, "charges_of_unlike_sites_e": {"Pt1": -0.46, "Pt2": -0.37}, "mean_basin_volumes_Å3": {"Pt": 18.9, "Ag": 15.5}}, "structure": {"cell": {"a": 14.556, "b": 4.062, "c": 5.706, "beta": 101.54}, "sites": [["Pt", "2a", 0, 0, 0], ["Pt", "4i", 0.2013, 0, 0.5944], ["Ag", "2c", 0, 0, 0.5], ["Ag", "4i", 0.1999, 0, 0.098], ["Ag", "4i", 0.3999, 0, 0.202], ["Ag", "4i", 0.3995, 0, 0.7014]], "relaxed_in": "r²SCAN", "starting_structure": "a calculated one from the Alexandria database"}, "ground_state": {"method": "r²SCAN", "program": "our DFT code", "energy_above_hull_meV_per_atom": 44, "magnetic_order": "none"}, "run_times": {"this_property": ["Our DFT code, r²SCAN single point with Bader charges (10 atoms, 576 k-points): 32 s on 16 vCPUs (Intel Xeon)."]}}